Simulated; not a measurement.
{"material": "amorphous Ta₀.₆La₀.₄O₂.₁ on GaN", "family": "amorphous insulators on GaN and silicon carbide", "design": {"channel": "GaN", "host": "Ta", "guest": "La", "share": 0.4, "nitrogen": 0}, "what": "band alignment of amorphous Ta₀.₆La₀.₄O₂.₁ on GaN(0001)", "method": "The line-up is the mean of 10 stacks in r²SCAN, and the insulator's edges are the median of 6 vibrating cells in dielectric-dependent PBE0. All were quenched with the learned potential PET-MAD. The channel's edges are HSE06's, with spin–orbit coupling. The code is our DFT code, but for the channel's lattice and spin–orbit shift and the permittivity, which are VASP's. The interfaces are abrupt, with no interlayer. A stack has a gap if r²SCAN gives it over 0.3 eV at its one k-point. The others are averaged in, and the barriers are unsound if they are the majority. The optical permittivity is from r²SCAN in VASP.", "check_against_measurements": {"summary": "Barriers for holes were compared with 18 photoemission values from three groups, mostly of simple oxides on GaN. A change of insulator within one group's values was 0.63 eV off, against 1.03 eV for predicting no change, but among the metal oxides alone it was hardly better than predicting no change. Barriers for electrons failed the same check (1.6 eV off, no better than no change), and oxynitrides, the interface's own dipole and the other properties are unchecked.", "properties": {"barrier for holes": {"bar": "missed, with an error in a change of 0.63 eV, where 0.5 was allowed and predicting no change gives 1.03", "least_change_taken_as_resolved": "0.65 eV"}}, "failed": {"barrier for electrons": "an error in a change of 1.63 eV, against a bar of 0.50 and 1.60 for predicting no change"}}, "known_limit": "Against 12 measured cases on GaN and SiC, ten of this method's conduction edges were within about 0.8 eV, as often high as low. MgO's was about 3 eV too low, and that of an oxide of Al and Ti 1.5 eV too high. So a change in the barrier for electrons between insulators was no better than predicting none.", "caveats": ["By our own rule, a cell is partly crystallised if its cations' strongest Bragg peak is over half a perfect crystal's. Glassy ones have 0.15 to 0.4 of it, and some lie between.", "The hybrid's gaps of these glasses can miss those of real films by about 2 eV either way. Silica's is 9.9 eV against a measured 8.9 (Afanas'ev and Stesmans, 2000), and MgO's barriers on GaN are 2.3 eV for holes and 0.1 for electrons, against a measured 1.2 and 2.8 (Supardan and colleagues, 2019)."], "against_photoemission": "This very pair wasn't compared. In the check's Ta₂O₅ on GaN, the insulator's conduction edge over the channel's valence edge is 0.78 eV above one group's measured value, and the barrier for holes is 0.44 eV above one group's measured value. This design may miss by another amount.", "percent_of_stacks_with_a_gap": 100.0, "channel_gap_ev": 3.154, "values": {"electron_barrier_ev": 1.699, "hole_barrier_ev": 1.013, "insulator_gap_ev": 5.866, "density_g_cm3": 6.971, "optical_permittivity": 3.985}, "standard_errors_of_sampling": {"electron_barrier_ev": 0.167, "hole_barrier_ev": 0.142, "insulator_gap_ev": 0.16, "density_g_cm3": 0.124, "optical_permittivity": 0.084}, "partly_crystallised_but_counted_with_the_rest": {"stacks": "0 of 10", "cells_of_the_glass": "0 of 6"}, "definitions": "The barrier for holes is the channel's valence edge less the insulator's, and that for electrons is the insulator's conduction edge less the channel's. By our own rule, the glass's valence edge passes over one filled level for every 20 anions, which in oxides usually puts it 0.2 to 0.7 eV under the highest, and with nitrogen can put it further. Its conduction edge passes over up to as many empty levels that are spread over fewer than ten atoms.", "run_times": ["r²SCAN and HSE06 on the channel's crystal in our DFT code (4 atoms): 11 s on 16 vCPUs (Intel Xeon).", "melt, quench and vibrations of the glass with PET-MAD, 6 runs (93 atoms): 1,301 to 1,402 s each on 4 vCPUs (AMD EPYC).", "r²SCAN relaxation of the glass in our DFT code, 6 runs (93 atoms): 274 to 782 s each on 16 vCPUs (AMD EPYC, Intel Xeon).", "levels of the glass in our DFT code, once with HSE06 and twice with dielectric-dependent PBE0, 6 runs (93 atoms): 253 to 1,895 s each on 16 vCPUs (AMD EPYC, Intel Xeon).", "melt and quench of the insulator on the channel with PET-MAD, 10 runs (276 atoms): 1,216 to 1,823 s each on 16 vCPUs (AMD EPYC).", "r²SCAN relaxation of the stack in our DFT code, 10 runs (366 atoms): 496 to 936 s each on 16 vCPUs (Intel Xeon)."]}